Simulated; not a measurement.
{"material": "monolayer GeS on TaC(100)", "family": "contacts to monolayer semiconductors", "design": {"channel": "GeS", "contact": "TaC", "face": null}, "system": "monolayer GeS on TaC(100)", "channel": "GeS", "contact": "TaC", "contact_structure": "rock salt", "contact_face": "(100)", "method": "One unstrained sheet on a slab of the contact, relaxed in r²SCAN+rVV10 by our DFT code, with 0.1 eV of Gaussian smearing, from a structure that the learned potential PET-MAD had chosen and relaxed. The free sheet's HSE06 band edges, with spin–orbit shifts from r²SCAN in VASP, are placed by the electrostatic potential at the sheet's innermost atoms. The values are the cells' weighted mean.", "check_against_measurements": {"summary": "Against published spectra of 18 monolayers on clean conductors (such as those of Bruix et al.), hole barriers were 0.20 eV off (root mean square, and 0.64 at worst), and the change from one channel to another 0.13 eV off, while three monolayer transistors' electron barriers (Xing et al. and Liu et al.) were 0.16 to 0.63 eV under the calculated ones. The change from one contact to another is much less sure: in those spectra it was 0.23 eV off, no better than predicting no change (0.20), and in devices, mostly of thicker flakes that were calculated as one sheet, it was 0.34 eV off against 0.42, a gain that rests on one laboratory's series, with only 5 of 14 large calculated changes measured at half their size or more. One more measured contact gave no result, as its relaxation didn't settle. A later comparison, with one spectrum each of MoSSe, WSSe, PtTe₂, phosphorene, arsenene and PbI₂ (such as that of Sakano et al.), was worse: their hole barriers were 0.38 eV off (0.73 for phosphorene), and a change of channel 0.41 eV, against 0.73 for predicting none. Beyond those, only the dichalcogenides of Mo and W, PtSe₂, InSe and GaSe were compared. The other properties, the metallic compounds and most of the other contacts weren't.", "properties": {"electron barrier": {"bar": "missed, with an error of 0.23 eV in a change of contact in spectra, against 0.20 for predicting no change, though it met the bar in devices and, over all the spectra, for a change of channel", "least_change_taken_as_resolved": "0.45 eV"}, "hole barrier": {"bar": "missed, with an error of 0.23 eV in a change of contact in spectra, against 0.20 for predicting no change, though it met the bar in devices and, over all the spectra, for a change of channel", "least_change_taken_as_resolved": "0.45 eV"}}, "failed": {"a barrier's change between two contacts, against spectra": "an error in a change of 0.23 eV, against a bar of 0.40 and 0.20 for predicting no change, though it beat that against devices"}}, "limits": "This is an ideal, clean and static contact to an undoped sheet, unlike a metal that is evaporated straight onto one. The free sheet's edges are moved rigidly, which leaves out the contact's screening of the gap and the mixing of their states. Barriers read from transistors can be far lower. Only pure Fe, Co and Ni have spin, and no charge density wave is looked for, though a contact's free top layer can relax into one. The sheet can shift one thin slab's work function by up to about 0.3 eV.", "caution": "Some of these results are doubtful; see the notes after them.", "definitions": "The electron barrier is the sheet's conduction edge less the Fermi level, and the hole barrier the Fermi level less its valence edge. The spacing is between the two facing planes of atoms. The work of separation parts the two without letting either relax.", "free_sheet": {"structure": "puckered", "lattice_A": [3.532, 4.607], "ionisation_energy_eV": 5.555, "electron_affinity_eV": 3.155}, "values": {"electron_barrier_eV": 0.514, "hole_barrier_eV": 1.886, "work_function_of_slab_underside_eV": 3.608, "vacuum_level_change_on_adding_sheet_eV": 0.185, "rigid_work_of_separation_J_per_m2": 0.899, "spacing_between_outer_planes_A": 2.804}, "cells": [{"contact_thickness": "4 planes", "contact_strains": [0.0032, -0.0188], "area_A2": 97.64, "weight": 0.5, "values": {"electron_barrier_eV": 0.483, "hole_barrier_eV": 1.916, "work_function_of_slab_underside_eV": 3.56, "vacuum_level_change_on_adding_sheet_eV": 0.214, "rigid_work_of_separation_J_per_m2": 0.856, "spacing_between_outer_planes_A": 2.839}, "largest_force_eV_per_A": 0.012, "structure_from_learned_potential": {"cell_A": [[7.065, 0.0, 0.0], [0.0, 13.82, 0.0], [0.0, 0.0, 26.588]], "symbols": ["Ge", "Ge", "S", "S", "Ge", "Ge", "S", "S", "Ge", "Ge", "S", "S", "Ge", "Ge", "S", "S", "Ge", "Ge", "S", "S", "Ge", "Ge", "S", "S", "Ta", "Ta", "Ta", "Ta", "Ta", "Ta", "Ta", "Ta", "Ta", "Ta", "C", "C", "C", "C", "C", "C", "C", "C", "C", "C", "Ta", "Ta", "Ta", "Ta", "Ta", "Ta", "Ta", "Ta", "Ta", "Ta", "C", "C", "C", "C", "C", "C", "C", "C", "C", "C", "Ta", "Ta", "Ta", "Ta", "Ta", "Ta", "Ta", "Ta", "Ta", "Ta", "C", "C", "C", "C", "C", "C", "C", "C", "C", "C", "Ta", "Ta", "Ta", "Ta", "Ta", "Ta", "Ta", "Ta", "Ta", "Ta", "C", "C", "C", "C", "C", "C", "C", "C", "C", "C"], "positions_A": [[4.398, 4.528, 16.438], [6.49, 6.924, 18.973], [4.598, 5.445, 18.671], [6.574, 7.657, 16.709], [4.888, 9.389, 16.518], [6.343, 11.34, 19.588], [4.67, 9.731, 18.927], [6.296, 12.147, 17.33], [4.542, 13.764, 16.894], [6.221, 16.186, 19.232], [4.512, 14.538, 19.218], [6.134, 16.705, 16.705], [8.103, 4.168, 16.406], [9.866, 6.974, 18.849], [8.172, 5.27, 18.518], [9.988, 8.038, 16.507], [8.152, 9.612, 16.622], [9.97, 11.346, 19.462], [8.166, 9.821, 19.086], [9.831, 12.154, 17.185], [8.003, 13.697, 16.797], [9.814, 16.176, 19.387], [8.011, 14.609, 19.064], [9.888, 16.57, 17.005], [5.675, 2.732, 13.692], [2.832, 1.384, 13.657], [0.032, -0.007, 13.683], [4.262, 5.51, 13.694], [1.408, 4.181, 13.703], [5.618, 9.72, 13.694], [2.82, 8.261, 13.72], [-0.03, 6.933, 13.682], [4.235, 12.458, 13.664], [1.42, 11.051, 13.677], [2.137, 13.125, 13.863], [6.36, 11.754, 13.871], [3.511, 10.376, 13.85], [0.729, 2.07, 13.847], [4.962, 0.691, 13.856], [2.115, 6.222, 13.834], [6.354, 4.844, 13.848], [3.542, 3.435, 13.846], [0.69, 8.982, 13.854], [4.936, 7.602, 13.84], [0.706, 2.073, 11.503], [4.946, 0.691, 11.503], [2.12, 13.129, 11.503], [6.358, 4.837, 11.503], [3.532, 3.455, 11.503], [0.706, 8.983, 11.503], [4.946, 7.601, 11.503], [2.12, 6.219, 11.503], [6.358, 11.747, 11.503], [3.532, 10.365, 11.503], [4.239, 12.438, 11.599], [1.413, 11.056, 11.599], [5.652, 9.674, 11.599], [2.826, 1.382, 11.599], [0.0, 0.0, 11.599], [4.239, 5.528, 11.599], [1.413, 4.146, 11.599], [5.652, 2.764, 11.599], [2.826, 8.292, 11.599], [0.0, 6.91, 11.599], [2.826, 1.382, 9.394], [0.0, 0.0, 9.394], [4.239, 12.438, 9.394], [1.413, 4.146, 9.394], [5.652, 2.764, 9.394], [2.826, 8.292, 9.394], [0.0, 6.91, 9.394], [4.239, 5.528, 9.394], [1.413, 11.056, 9.394], [5.652, 9.674, 9.394], [6.358, 11.747, 9.271], [3.532, 10.365, 9.271], [0.706, 8.983, 9.271], [4.946, 0.691, 9.271], [2.12, 13.129, 9.271], [6.358, 4.837, 9.271], [3.532, 3.455, 9.271], [0.706, 2.073, 9.271], [4.946, 7.601, 9.271], [2.12, 6.219, 9.271], [4.946, 0.691, 7.222], [2.12, 13.129, 7.222], [6.358, 11.747, 7.222], [3.532, 3.455, 7.222], [0.706, 2.073, 7.222], [4.946, 7.601, 7.222], [2.12, 6.219, 7.222], [6.358, 4.837, 7.222], [3.532, 10.365, 7.222], [0.706, 8.983, 7.222], [1.413, 11.056, 7.0], [5.652, 9.674, 7.0], [2.826, 8.292, 7.0], [0.0, 0.0, 7.0], [4.239, 12.438, 7.0], [1.413, 4.146, 7.0], [5.652, 2.764, 7.0], [2.826, 1.382, 7.0], [0.0, 6.91, 7.0], [4.239, 5.528, 7.0]]}, "structure_after_dft": {"cell_A": [[7.065, 0.0, 0.0], [0.0, 13.82, 0.0], [0.0, 0.0, 26.588]], "symbols": ["Ge", "Ge", "S", "S", "Ge", "Ge", "S", "S", "Ge", "Ge", "S", "S", "Ge", "Ge", "S", "S", "Ge", "Ge", "S", "S", "Ge", "Ge", "S", "S", "Ta", "Ta", "Ta", "Ta", "Ta", "Ta", "Ta", "Ta", "Ta", "Ta", "C", "C", "C", "C", "C", "C", "C", "C", "C", "C", "Ta", "Ta", "Ta", "Ta", "Ta", "Ta", "Ta", "Ta", "Ta", "Ta", "C", "C", "C", "C", "C", "C", "C", "C", "C", "C", "Ta", "Ta", "Ta", "Ta", "Ta", "Ta", "Ta", "Ta", "Ta", "Ta", "C", "C", "C", "C", "C", "C", "C", "C", "C", "C", "Ta", "Ta", "Ta", "Ta", "Ta", "Ta", "Ta", "Ta", "Ta", "Ta", "C", "C", "C", "C", "C", "C", "C", "C", "C", "C"], "positions_A": [[4.418, 4.486, 16.441], [6.498, 6.921, 18.949], [4.632, 5.396, 18.667], [6.581, 7.656, 16.676], [4.886, 9.382, 16.498], [6.4, 11.36, 19.534], [4.674, 9.797, 18.922], [6.35, 12.16, 17.27], [4.616, 13.793, 16.866], [6.286, 16.146, 19.249], [4.558, 14.53, 19.231], [6.145, 16.673, 16.674], [8.098, 4.196, 16.42], [9.932, 6.964, 18.86], [8.226, 5.299, 18.544], [10.013, 8.001, 16.5], [8.177, 9.569, 16.601], [9.965, 11.393, 19.368], [8.189, 9.813, 19.073], [9.899, 12.155, 17.066], [8.056, 13.697, 16.708], [9.846, 16.158, 19.356], [8.052, 14.586, 19.06], [9.881, 16.546, 16.957], [5.677, 2.732, 13.69], [2.83, 1.392, 13.656], [0.023, -0.014, 13.684], [4.255, 5.505, 13.692], [1.41, 4.174, 13.676], [5.614, 9.706, 13.68], [2.82, 8.261, 13.699], [-0.025, 6.931, 13.677], [4.231, 12.457, 13.66], [1.412, 11.043, 13.672], [2.128, 13.127, 13.836], [6.353, 11.748, 13.838], [3.513, 10.373, 13.82], [0.722, 2.071, 13.816], [4.955, 0.69, 13.839], [2.116, 6.219, 13.805], [6.358, 4.841, 13.813], [3.536, 3.443, 13.82], [0.695, 8.978, 13.826], [4.937, 7.598, 13.807], [0.706, 2.073, 11.493], [4.946, 0.691, 11.493], [2.12, 13.129, 11.493], [6.358, 4.837, 11.493], [3.532, 3.455, 11.493], [0.706, 8.983, 11.493], [4.946, 7.601, 11.493], [2.12, 6.219, 11.493], [6.358, 11.747, 11.493], [3.532, 10.365, 11.493], [4.239, 12.438, 11.609], [1.413, 11.056, 11.609], [5.652, 9.674, 11.609], [2.826, 1.382, 11.609], [0.0, 0.0, 11.609], [4.239, 5.528, 11.609], [1.413, 4.146, 11.609], [5.652, 2.764, 11.609], [2.826, 8.292, 11.609], [0.0, 6.91, 11.609], [2.826, 1.382, 9.41], [0.0, 0.0, 9.41], [4.239, 12.438, 9.41], [1.413, 4.146, 9.41], [5.652, 2.764, 9.41], [2.826, 8.292, 9.41], [0.0, 6.91, 9.41], [4.239, 5.528, 9.41], [1.413, 11.056, 9.41], [5.652, 9.674, 9.41], [6.358, 11.747, 9.266], [3.532, 10.365, 9.266], [0.706, 8.983, 9.266], [4.946, 0.691, 9.266], [2.12, 13.129, 9.266], [6.358, 4.837, 9.266], [3.532, 3.455, 9.266], [0.706, 2.073, 9.266], [4.946, 7.601, 9.266], [2.12, 6.219, 9.266], [4.946, 0.691, 7.225], [2.12, 13.129, 7.225], [6.358, 11.747, 7.225], [3.532, 3.455, 7.225], [0.706, 2.073, 7.225], [4.946, 7.601, 7.225], [2.12, 6.219, 7.225], [6.358, 4.837, 7.225], [3.532, 10.365, 7.225], [0.706, 8.983, 7.225], [1.413, 11.056, 7.031], [5.652, 9.674, 7.031], [2.826, 8.292, 7.031], [0.0, 0.0, 7.031], [4.239, 12.438, 7.031], [1.413, 4.146, 7.031], [5.652, 2.764, 7.031], [2.826, 1.382, 7.031], [0.0, 6.91, 7.031], [4.239, 5.528, 7.031]]}}, {"contact_thickness": "5 planes", "contact_strains": [0.0032, -0.0188], "area_A2": 97.64, "weight": 0.5, "values": {"electron_barrier_eV": 0.544, "hole_barrier_eV": 1.855, "work_function_of_slab_underside_eV": 3.655, "vacuum_level_change_on_adding_sheet_eV": 0.156, "rigid_work_of_separation_J_per_m2": 0.942, "spacing_between_outer_planes_A": 2.769}, "largest_force_eV_per_A": 0.009, "structure_from_learned_potential": {"cell_A": [[7.065, 0.0, 0.0], [0.0, 13.82, 0.0], [0.0, 0.0, 28.824]], "symbols": ["Ge", "Ge", "S", "S", "Ge", "Ge", "S", "S", "Ge", "Ge", "S", "S", "Ge", "Ge", "S", "S", "Ge", "Ge", "S", "S", "Ge", "Ge", "S", "S", "Ta", "Ta", "Ta", "Ta", "Ta", "Ta", "Ta", "Ta", "Ta", "Ta", "C", "C", "C", "C", "C", "C", "C", "C", "C", "C", "Ta", "Ta", "Ta", "Ta", "Ta", "Ta", "Ta", "Ta", "Ta", "Ta", "C", "C", "C", "C", "C", "C", "C", "C", "C", "C", "Ta", "Ta", "Ta", "Ta", "Ta", "Ta", "Ta", "Ta", "Ta", "Ta", "C", "C", "C", "C", "C", "C", "C", "C", "C", "C", "Ta", "Ta", "Ta", "Ta", "Ta", "Ta", "Ta", "Ta", "Ta", "Ta", "C", "C", "C", "C", "C", "C", "C", "C", "C", "C", "Ta", "Ta", "Ta", "Ta", "Ta", "Ta", "Ta", "Ta", "Ta", "Ta", "C", "C", "C", "C", "C", "C", "C", "C", "C", "C"], "positions_A": [[1.745, 5.542, 19.175], [3.426, 7.938, 21.502], [1.711, 6.291, 21.503], [3.329, 8.437, 18.977], [1.594, 10.076, 18.682], [3.682, 12.489, 21.218], [1.79, 11.013, 20.906], [3.756, 13.232, 18.96], [2.064, 14.956, 18.765], [3.541, 16.907, 21.824], [1.859, 15.3, 21.172], [3.493, 17.721, 19.57], [5.206, 5.45, 19.048], [7.004, 7.927, 21.654], [5.21, 6.354, 21.322], [7.083, 8.311, 19.269], [5.294, 9.708, 18.644], [7.055, 12.537, 21.089], [5.363, 10.841, 20.742], [7.172, 13.59, 18.753], [5.343, 15.169, 18.861], [7.164, 16.921, 21.701], [5.364, 15.39, 21.317], [7.04, 17.734, 19.427], [5.657, 2.76, 15.919], [2.793, 1.428, 15.933], [-0.006, -0.03, 15.96], [4.267, 5.523, 15.923], [1.408, 4.164, 15.902], [5.646, 9.708, 15.946], [2.848, 8.261, 15.927], [0.008, 6.909, 15.897], [4.21, 12.46, 15.919], [1.438, 11.038, 15.938], [2.11, 13.13, 16.085], [6.355, 11.751, 16.078], [3.53, 10.371, 16.092], [0.685, 2.085, 16.093], [4.929, 0.69, 16.095], [2.134, 6.216, 16.109], [6.374, 4.832, 16.108], [3.533, 3.462, 16.114], [0.717, 8.962, 16.091], [4.968, 7.597, 16.093], [0.706, 2.073, 13.767], [4.946, 0.691, 13.767], [2.12, 13.129, 13.767], [6.358, 4.837, 13.767], [3.532, 3.455, 13.767], [0.706, 8.983, 13.767], [4.946, 7.601, 13.767], [2.12, 6.219, 13.767], [6.358, 11.747, 13.767], [3.532, 10.365, 13.767], [4.239, 12.438, 13.815], [1.413, 11.056, 13.815], [5.652, 9.674, 13.815], [2.826, 1.382, 13.815], [0.0, 0.0, 13.815], [4.239, 5.528, 13.815], [1.413, 4.146, 13.815], [5.652, 2.764, 13.815], [2.826, 8.292, 13.815], [0.0, 6.91, 13.815], [2.826, 1.382, 11.551], [0.0, 0.0, 11.551], [4.239, 12.438, 11.551], [1.413, 4.146, 11.551], [5.652, 2.764, 11.551], [2.826, 8.292, 11.551], [0.0, 6.91, 11.551], [4.239, 5.528, 11.551], [1.413, 11.056, 11.551], [5.652, 9.674, 11.551], [6.358, 11.747, 11.563], [3.532, 10.365, 11.563], [0.706, 8.983, 11.563], [4.946, 0.691, 11.563], [2.12, 13.129, 11.563], [6.358, 4.837, 11.563], [3.532, 3.455, 11.563], [0.706, 2.073, 11.563], [4.946, 7.601, 11.563], [2.12, 6.219, 11.563], [4.946, 0.691, 9.38], [2.12, 13.129, 9.38], [6.358, 11.747, 9.38], [3.532, 3.455, 9.38], [0.706, 2.073, 9.38], [4.946, 7.601, 9.38], [2.12, 6.219, 9.38], [6.358, 4.837, 9.38], [3.532, 10.365, 9.38], [0.706, 8.983, 9.38], [1.413, 11.056, 9.292], [5.652, 9.674, 9.292], [2.826, 8.292, 9.292], [0.0, 0.0, 9.292], [4.239, 12.438, 9.292], [1.413, 4.146, 9.292], [5.652, 2.764, 9.292], [2.826, 1.382, 9.292], [0.0, 6.91, 9.292], [4.239, 5.528, 9.292], [0.0, 0.0, 7.227], [4.239, 12.438, 7.227], [1.413, 11.056, 7.227], [5.652, 2.764, 7.227], [2.826, 1.382, 7.227], [0.0, 6.91, 7.227], [4.239, 5.528, 7.227], [1.413, 4.146, 7.227], [5.652, 9.674, 7.227], [2.826, 8.292, 7.227], [3.532, 10.365, 7.0], [0.706, 8.983, 7.0], [4.946, 7.601, 7.0], [2.12, 13.129, 7.0], [6.358, 11.747, 7.0], [3.532, 3.455, 7.0], [0.706, 2.073, 7.0], [4.946, 0.691, 7.0], [2.12, 6.219, 7.0], [6.358, 4.837, 7.0]]}, "structure_after_dft": {"cell_A": [[7.065, 0.0, 0.0], [0.0, 13.82, 0.0], [0.0, 0.0, 28.824]], "symbols": ["Ge", "Ge", "S", "S", "Ge", "Ge", "S", "S", "Ge", "Ge", "S", "S", "Ge", "Ge", "S", "S", "Ge", "Ge", "S", "S", "Ge", "Ge", "S", "S", "Ta", "Ta", "Ta", "Ta", "Ta", "Ta", "Ta", "Ta", "Ta", "Ta", "C", "C", "C", "C", "C", "C", "C", "C", "C", "C", "Ta", "Ta", "Ta", "Ta", "Ta", "Ta", "Ta", "Ta", "Ta", "Ta", "C", "C", "C", "C", "C", "C", "C", "C", "C", "C", "Ta", "Ta", "Ta", "Ta", "Ta", "Ta", "Ta", "Ta", "Ta", "Ta", "C", "C", "C", "C", "C", "C", "C", "C", "C", "C", "Ta", "Ta", "Ta", "Ta", "Ta", "Ta", "Ta", "Ta", "Ta", "Ta", "C", "C", "C", "C", "C", "C", "C", "C", "C", "C", "Ta", "Ta", "Ta", "Ta", "Ta", "Ta", "Ta", "Ta", "Ta", "Ta", "C", "C", "C", "C", "C", "C", "C", "C", "C", "C"], "positions_A": [[1.825, 5.512, 19.123], [3.482, 7.85, 21.476], [1.762, 6.232, 21.489], [3.329, 8.37, 18.91], [1.599, 9.985, 18.624], [3.696, 12.412, 21.139], [1.82, 10.911, 20.864], [3.803, 13.159, 18.874], [2.096, 14.874, 18.698], [3.599, 16.848, 21.766], [1.879, 15.288, 21.112], [3.533, 17.663, 19.522], [5.229, 5.374, 18.939], [7.042, 7.856, 21.576], [5.249, 6.282, 21.278], [7.084, 8.206, 19.178], [5.296, 9.665, 18.63], [7.118, 12.468, 21.05], [5.42, 10.779, 20.724], [7.212, 13.529, 18.72], [5.38, 15.095, 18.776], [7.167, 16.888, 21.584], [5.394, 15.324, 21.279], [7.096, 17.701, 19.298], [5.651, 2.744, 15.943], [2.78, 1.425, 15.952], [-0.004, -0.043, 15.975], [4.27, 5.514, 15.958], [1.399, 4.166, 15.931], [5.642, 9.712, 15.951], [2.857, 8.25, 15.963], [0.004, 6.928, 15.93], [4.208, 12.469, 15.964], [1.435, 11.023, 15.973], [2.106, 13.124, 16.085], [6.351, 11.748, 16.087], [3.532, 10.369, 16.099], [0.684, 2.084, 16.105], [4.932, 0.686, 16.109], [2.131, 6.218, 16.13], [6.368, 4.835, 16.122], [3.526, 3.455, 16.12], [0.708, 8.968, 16.092], [4.963, 7.599, 16.097], [0.706, 2.073, 13.824], [4.946, 0.691, 13.824], [2.12, 13.129, 13.824], [6.358, 4.837, 13.824], [3.532, 3.455, 13.824], [0.706, 8.983, 13.824], [4.946, 7.601, 13.824], [2.12, 6.219, 13.824], [6.358, 11.747, 13.824], [3.532, 10.365, 13.824], [4.239, 12.438, 13.813], [1.413, 11.056, 13.813], [5.652, 9.674, 13.813], [2.826, 1.382, 13.813], [0.0, 0.0, 13.813], [4.239, 5.528, 13.813], [1.413, 4.146, 13.813], [5.652, 2.764, 13.813], [2.826, 8.292, 13.813], [0.0, 6.91, 13.813], [2.826, 1.382, 11.576], [0.0, 0.0, 11.576], [4.239, 12.438, 11.576], [1.413, 4.146, 11.576], [5.652, 2.764, 11.576], [2.826, 8.292, 11.576], [0.0, 6.91, 11.576], [4.239, 5.528, 11.576], [1.413, 11.056, 11.576], [5.652, 9.674, 11.576], [6.358, 11.747, 11.59], [3.532, 10.365, 11.59], [0.706, 8.983, 11.59], [4.946, 0.691, 11.59], [2.12, 13.129, 11.59], [6.358, 4.837, 11.59], [3.532, 3.455, 11.59], [0.706, 2.073, 11.59], [4.946, 7.601, 11.59], [2.12, 6.219, 11.59], [4.946, 0.691, 9.365], [2.12, 13.129, 9.365], [6.358, 11.747, 9.365], [3.532, 3.455, 9.365], [0.706, 2.073, 9.365], [4.946, 7.601, 9.365], [2.12, 6.219, 9.365], [6.358, 4.837, 9.365], [3.532, 10.365, 9.365], [0.706, 8.983, 9.365], [1.413, 11.056, 9.347], [5.652, 9.674, 9.347], [2.826, 8.292, 9.347], [0.0, 0.0, 9.347], [4.239, 12.438, 9.347], [1.413, 4.146, 9.347], [5.652, 2.764, 9.347], [2.826, 1.382, 9.347], [0.0, 6.91, 9.347], [4.239, 5.528, 9.347], [0.0, 0.0, 7.248], [4.239, 12.438, 7.248], [1.413, 11.056, 7.248], [5.652, 2.764, 7.248], [2.826, 1.382, 7.248], [0.0, 6.91, 7.248], [4.239, 5.528, 7.248], [1.413, 4.146, 7.248], [5.652, 9.674, 7.248], [2.826, 8.292, 7.248], [3.532, 10.365, 7.04], [0.706, 8.983, 7.04], [4.946, 7.601, 7.04], [2.12, 13.129, 7.04], [6.358, 11.747, 7.04], [3.532, 3.455, 7.04], [0.706, 2.073, 7.04], [4.946, 0.691, 7.04], [2.12, 6.219, 7.04], [6.358, 4.837, 7.04]]}}], "notes_on_the_results": {"notes": ["some of the sheet's atoms lie about a bond's length from the contact's, so mixed states may lie in its gap"]}, "run_times": ["starting structure from the learned potential PET-MAD, 2 runs (104 to 124 atoms): 103 to 114 s each on 16 vCPUs (AMD EPYC).", "r²SCAN+rVV10 relaxation in our DFT code, 2 runs (104 to 124 atoms): 190 to 425 s each on 60 vCPUs (AMD EPYC).", "r²SCAN+rVV10 single point in our DFT code, 2 runs (104 to 124 atoms): 77 to 135 s each on 60 vCPUs (AMD EPYC).", "r²SCAN+rVV10 single points on the whole and its two parts in our DFT code, 2 runs (104 to 124 atoms): 101 to 130 s each on 60 vCPUs (AMD EPYC)."]}